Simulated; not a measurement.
{"material": "Y(0001) on B-ended Mo₂B(001) (CuAl₂ structure)", "family": "metal films on borides", "design": {"metal": "Y(0001)", "substrate": "Mo2B(001):B"}, "interface": "Y(0001) on B-ended Mo₂B(001) (CuAl₂ structure)", "metal_structure": "hcp", "model": "A clean film on a clean face, at 0 K. It is strained to a common cell with at least six of its atoms to a layer, and never to a smaller one or a multiple of that, even where the two lattices match, so it usually meets the face at many different sites. The work of adhesion is the work to part them, or twice the metal's surface energy if that is less. The contact angle follows from it by the Young–Dupré equation.", "method": "r²SCAN+rVV10 with PAW at 450 eV, in the DFT code. The learned potential PET-MAD searched for the face's reconstruction and the film's placing, and DFT relaxed the lowest that it found, with the ceramic's lower half held and the film's outer layers rigid. There is no dipole correction. Each material's crystal and surface energy, and an insulator's band edges, were calculated once beforehand, and aren't among this design's timed runs.", "check_against_measurements": {"summary": "The work of adhesion was compared with published wetting, mostly read at second hand (Samsonov 1973, Passerone 2006 and 2007, and others). Nearly all is of liquid drops, whose works were divided by 0.78, the median ratio of the liquids' measured tensions to the calculated surface energies. On 18 pairs, changes were 1.21 J/m² off, against 1.36 for predicting none. All 18 were calculated to wet fully, though 13 were measured at over 90°, perhaps on oxidised faces. Each value is then twice the metal's surface energy, whatever the substrate. With one disputed pair, Cu on TiB₂, the method is no better than predicting no change. The height is unchecked. Those pairs are all on TiB₂, ZrB₂ and HfB₂, so the other borides are unchecked, as are films of Sb, Bi and compounds.", "properties": {"work of adhesion": {"bar": "missed, with an error in a change of 1.21 J/m² where at most 0.45 was allowed, and 55% of signs right where 80% were needed", "least_change_taken_as_resolved": "1.3 J/m²"}}}, "warnings": ["This face's ending names its highest atoms, or an ionic crystal's highest cation, which needn't make up its whole outer plane.", "To fit the cell, the film is strained by over 7% in one direction, far more than a thick film would hold. The work to part is that strained film's, while the metal's surface energy, which sets the contact angle and caps the work of adhesion, is the unstrained one."], "work_of_adhesion_J_per_m2": 2.42, "work_to_part_J_per_m2": 3.56, "work_to_part_before_sides_relax_J_per_m2": 3.91, "work_to_part_by_PET_MAD_J_per_m2": 3.15, "given_back_as_sides_relax_J_per_m2": {"film": 0.08, "ceramic": 0.28}, "contact_angle_degrees": 0, "metal_surface_energy_J_per_m2": 1.21, "ceramic_surface_energy_mean_of_both_faces_J_per_m2": 3.36, "first_layer_above_highest_ceramic_atom_angstrom": 1.81, "first_layer_to_nearest_ceramic_atom": {"Y–Mo": {"least_angstrom": 2.76, "mean_angstrom": 3.12, "film_atoms": 8, "film_atoms_near_the_least": 6, "near_means_within_angstrom": 0.35}, "Y–B": {"least_angstrom": 2.41, "mean_angstrom": 2.66, "film_atoms": 8, "film_atoms_near_the_least": 5, "near_means_within_angstrom": 0.35}}, "in_the_top_angstrom_of_a_cell_of_the_bare_face": "2 B and 4 Mo", "area_angstrom2": 91.7, "film_principal_strains": [0.0665, -0.0764], "angle_as_laid_between_film_shortest_in_plane_bond_and_face_shortest_repeat_degrees": 11.3, "k_mesh": [4, 2, 1], "crystals": ["Mo₂B is indexed in I4/mcm, with a = 5.530 Å, c = 4.740 Å, as DFT relaxed it. It started from the Crystallography Open Database's entry 1511240, which PET-MAD relaxed first."], "structure_relaxed_by_PET_MAD": {"cell_angstrom": [[5.53, 5.53, 0.0], [-11.06, 5.53, 0.0], [0.0, 0.0, 29.561]], "elements": ["Mo", "Mo", "Mo", "Mo", "Mo", "Mo", "Mo", "Mo", "Mo", "Mo", "Mo", "Mo", "B", "B", "B", "B", "B", "B", "Mo", "Mo", "Mo", "Mo", "Mo", "Mo", "Mo", "Mo", "Mo", "Mo", "Mo", "Mo", "B", "B", "B", "B", "B", "B", "Mo", "Mo", "Mo", "Mo", "Mo", "Mo", "Mo", "Mo", "Mo", "Mo", "Mo", "Mo", "B", "B", "B", "B", "B", "B", "Mo", "Mo", "Mo", "Mo", "Mo", "Mo", "Mo", "Mo", "Mo", "Mo", "Mo", "Mo", "B", "B", "B", "B", "B", "B", "Y", "Y", "Y", "Y", "Y", "Y", "Y", "Y", "Y", "Y", "Y", "Y", "Y", "Y", "Y", "Y", "Y", "Y", "Y", "Y", "Y", "Y", "Y", "Y", "Y", "Y", "Y", "Y", "Y", "Y", "Y", "Y"], "positions_angstrom": [[-1.894, 6.528, 5.507], [-7.424, 6.528, 5.507], [-1.894, 0.998, 5.507], [-4.538, 7.428, 5.504], [0.992, 1.898, 5.504], [0.992, 7.428, 5.504], [-3.636, 10.07, 5.502], [1.894, 4.54, 5.502], [-3.636, 4.54, 5.502], [-6.521, 3.633, 5.5], [-6.521, 9.163, 5.5], [-0.991, 3.633, 5.5], [-2.765, 8.298, 6.698], [2.765, 2.768, 6.698], [-2.765, 2.768, 6.698], [-5.53, 5.529, 6.406], [-5.53, 11.059, 6.406], [-0.0, 5.529, 6.406], [-4.594, 9.263, 7.783], [0.936, 3.733, 7.783], [-4.594, 3.733, 7.783], [-7.328, 4.594, 7.783], [3.732, 4.594, 7.783], [-1.798, 4.594, 7.783], [-0.935, 7.329, 7.784], [-6.465, 7.329, 7.784], [-0.935, 1.799, 7.784], [-3.731, 6.465, 7.784], [-9.262, 6.465, 7.784], [1.799, 6.465, 7.784], [-2.765, 8.295, 8.983], [2.765, 2.765, 8.983], [-2.765, 2.765, 8.983], [-5.53, 5.53, 8.982], [0.0, 0.0, 8.982], [-0.0, 5.53, 8.982], [-1.831, 6.466, 10.197], [-7.352, 6.475, 10.203], [-1.827, 0.953, 10.209], [-4.59, 7.362, 10.213], [0.942, 1.83, 10.216], [0.948, 7.353, 10.177], [-3.706, 10.109, 10.207], [1.816, 4.584, 10.212], [-3.697, 4.589, 10.201], [-6.477, 3.706, 10.171], [-6.473, 9.234, 10.214], [-0.941, 3.7, 10.221], [-5.498, 5.556, 11.439], [-0.001, 0.001, 11.416], [-0.033, 5.498, 11.463], [-2.792, 8.26, 11.457], [2.765, 2.766, 11.422], [-2.736, 2.799, 11.477], [-4.562, 9.252, 12.569], [0.957, 3.729, 12.585], [-4.61, 3.697, 12.482], [-7.311, 4.549, 12.431], [3.711, 4.585, 12.589], [-1.844, 4.611, 12.606], [-0.933, 7.366, 12.479], [-6.486, 7.324, 12.567], [-0.964, 1.807, 12.583], [-3.693, 6.452, 12.599], [-9.24, 6.474, 12.58], [1.785, 6.508, 12.434], [-2.758, 8.309, 13.443], [2.772, 2.757, 13.21], [-2.783, 2.756, 13.412], [-5.548, 5.525, 13.46], [0.004, -0.007, 13.208], [0.009, 5.545, 13.415], [-1.457, 6.869, 15.309], [1.442, 9.766, 15.306], [-2.14, 10.439, 15.159], [-5.55, 11.074, 15.638], [-8.964, 11.728, 15.181], [0.677, 13.151, 15.176], [-2.779, 13.845, 15.638], [-6.233, 14.528, 15.214], [0.307, 7.997, 18.32], [3.071, 10.766, 18.356], [-0.385, 11.45, 18.233], [-3.816, 12.118, 18.433], [-7.314, 12.833, 18.293], [-3.145, 8.689, 18.234], [-6.584, 9.357, 18.449], [-4.53, 15.617, 18.292], [-1.629, 7.174, 21.219], [1.136, 9.939, 21.219], [-2.32, 10.63, 21.219], [-5.777, 11.321, 21.219], [-9.233, 12.013, 21.219], [0.445, 13.395, 21.219], [-3.012, 14.086, 21.219], [-6.468, 14.778, 21.219], [0.445, 7.865, 24.061], [3.21, 10.63, 24.061], [-0.246, 11.321, 24.061], [-3.703, 12.013, 24.061], [-7.159, 12.704, 24.061], [-3.012, 8.556, 24.061], [-6.468, 9.248, 24.061], [-4.394, 15.469, 24.061]]}, "structure_relaxed_by_DFT": {"cell_angstrom": [[5.53, 5.53, 0.0], [-11.06, 5.53, 0.0], [0.0, 0.0, 29.561]], "elements": ["Mo", "Mo", "Mo", "Mo", "Mo", "Mo", "Mo", "Mo", "Mo", "Mo", "Mo", "Mo", "B", "B", "B", "B", "B", "B", "Mo", "Mo", "Mo", "Mo", "Mo", "Mo", "Mo", "Mo", "Mo", "Mo", "Mo", "Mo", "B", "B", "B", "B", "B", "B", "Mo", "Mo", "Mo", "Mo", "Mo", "Mo", "Mo", "Mo", "Mo", "Mo", "Mo", "Mo", "B", "B", "B", "B", "B", "B", "Mo", "Mo", "Mo", "Mo", "Mo", "Mo", "Mo", "Mo", "Mo", "Mo", "Mo", "Mo", "B", "B", "B", "B", "B", "B", "Y", "Y", "Y", "Y", "Y", "Y", "Y", "Y", "Y", "Y", "Y", "Y", "Y", "Y", "Y", "Y", "Y", "Y", "Y", "Y", "Y", "Y", "Y", "Y", "Y", "Y", "Y", "Y", "Y", "Y", "Y", "Y"], "positions_angstrom": [[-1.894, 6.528, 5.507], [-7.424, 6.528, 5.507], [-1.894, 0.998, 5.507], [-4.538, 7.428, 5.504], [0.992, 1.898, 5.504], [0.992, 7.428, 5.504], [-3.636, 10.07, 5.502], [1.894, 4.54, 5.502], [-3.636, 4.54, 5.502], [-6.521, 3.633, 5.5], [-6.521, 9.163, 5.5], [-0.991, 3.633, 5.5], [-2.765, 8.298, 6.698], [2.765, 2.768, 6.698], [-2.765, 2.768, 6.698], [-5.53, 5.529, 6.406], [-5.53, 11.059, 6.406], [-0.0, 5.529, 6.406], [-4.594, 9.263, 7.783], [0.936, 3.733, 7.783], [-4.594, 3.733, 7.783], [-7.328, 4.594, 7.783], [3.732, 4.594, 7.783], [-1.798, 4.594, 7.783], [-0.935, 7.329, 7.784], [-6.465, 7.329, 7.784], [-0.935, 1.799, 7.784], [-3.731, 6.465, 7.784], [-9.262, 6.465, 7.784], [1.799, 6.465, 7.784], [-2.765, 8.295, 8.983], [2.765, 2.765, 8.983], [-2.765, 2.765, 8.983], [-5.53, 5.53, 8.982], [0.0, 0.0, 8.982], [0.0, 5.53, 8.982], [-1.827, 6.465, 10.176], [-7.344, 6.485, 10.18], [-1.817, 0.964, 10.19], [-4.59, 7.366, 10.174], [0.951, 1.824, 10.19], [0.957, 7.347, 10.157], [-3.713, 10.107, 10.181], [1.808, 4.582, 10.188], [-3.694, 4.59, 10.172], [-6.48, 3.709, 10.149], [-6.484, 9.247, 10.188], [-0.94, 3.704, 10.186], [-5.496, 5.554, 11.354], [-0.002, 0.007, 11.374], [-0.034, 5.511, 11.412], [-2.784, 8.265, 11.396], [2.765, 2.772, 11.384], [-2.741, 2.807, 11.431], [-4.545, 9.252, 12.544], [0.959, 3.743, 12.568], [-4.603, 3.716, 12.472], [-7.304, 4.552, 12.423], [3.715, 4.585, 12.595], [-1.848, 4.622, 12.585], [-0.936, 7.374, 12.47], [-6.478, 7.315, 12.542], [-0.972, 1.816, 12.568], [-3.688, 6.453, 12.568], [-9.241, 6.484, 12.587], [1.785, 6.517, 12.434], [-2.776, 8.302, 13.481], [2.777, 2.762, 13.217], [-2.764, 2.779, 13.452], [-5.533, 5.555, 13.514], [0.007, -0.003, 13.215], [-0.004, 5.534, 13.458], [-1.468, 6.855, 15.315], [1.448, 9.773, 15.321], [-2.144, 10.442, 15.137], [-5.539, 11.075, 15.633], [-8.955, 11.729, 15.171], [0.656, 13.18, 15.168], [-2.767, 13.84, 15.629], [-6.21, 14.513, 15.223], [0.303, 8.002, 18.29], [3.076, 10.765, 18.334], [-0.38, 11.462, 18.126], [-3.823, 12.128, 18.388], [-7.313, 12.84, 18.203], [-3.158, 8.684, 18.132], [-6.58, 9.355, 18.412], [-4.533, 15.618, 18.199], [-1.621, 7.164, 21.137], [1.144, 9.929, 21.137], [-2.313, 10.62, 21.137], [-5.769, 11.311, 21.137], [-9.225, 12.002, 21.137], [0.452, 13.385, 21.137], [-3.004, 14.076, 21.137], [-6.46, 14.767, 21.137], [0.452, 7.855, 23.979], [3.217, 10.62, 23.979], [-0.239, 11.311, 23.979], [-3.695, 12.002, 23.979], [-7.152, 12.694, 23.979], [-3.004, 8.546, 23.979], [-6.46, 9.237, 23.979], [-4.386, 15.459, 23.979]]}, "work_of_adhesion_is_capped": "The calculated work to part is larger than the metal's own work of cohesion, so the work of adhesion is the latter. The work to part is the interface's, and a margin of under about 0.1 J/m² doesn't settle which would break first.", "notes_on_the_results": {"warnings": ["The ceramic's top, from which the height is taken, is at its highest B, and 0.29 Å above the bare face's. Of the atoms in its outer 1 Å, 4 of 6 B have risen by 0.22 to 0.30 Å. The rest have kept their heights within 0.1 Å."]}, "run_times": ["search of a film's placings with PET-MAD (104 atoms): 43 s on 16 vCPUs (Intel Xeon).", "r²SCAN+rVV10 relaxation of a slab, 5 runs (32 to 104 atoms): 33 to 209 s each on 16 vCPUs (AMD EPYC, Intel Xeon)."]}